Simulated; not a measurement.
{"property": "capture of carriers at a defect's level", "host": "monoclinic HfO₂", "formula": "HfO2", "space_group": "P2_1/c", "defect": "Ca on a site of Hf next to S on a site of O", "symbol": "Ca_Hf–S_O", "level": "(+3/+2)", "lies_on": "site 2 of O's 2 kinds (3 Hf at a mean 2.08 Å in the crystal)", "series": ["Capture at the levels of Ca_Hf–S_O in monoclinic HfO₂", "Capture at the (+3/+2) level of Ca_Hf in monoclinic HfO₂, alone and with a neighbouring defect", "Capture at the (+3/+2) level of S_O in monoclinic HfO₂, alone and with a neighbouring defect"], "method": "Every value is calculated by DFT, and not measured, in our plane-wave PAW DFT code. Each is under its method's name: the screened hybrid HSE06; DD-r²SCAN, which is r²SCAN with a share of 1/ε∞ = 0.22 of unscreened exact exchange; the middle-range hybrid HISS; or plain r²SCAN, whose gap is too narrow. The cell has 144 sites, on r²SCAN's lattice, with one mean-value k-point and smooth cutoffs centred on 510 eV (HSE06 and HISS) and 540 eV (DD-r²SCAN and r²SCAN). Each charge's start came from a search of many sites, shapes and spins in r²SCAN and HSE06, on an earlier build. HSE06 relaxed those starts. To find two states that a downhill path joins, one charge's structure is then given the other charge and relaxed. Each method relaxed both states at those spins, and followed each along the line through the minima, with closed shells kept unpolarised. Lower electronic states were searched for at both minima's structures, and not at the other points. The points take a looser SCF tolerance than the default, which moved a test's energy by under 0.2 meV. Where the carrier leaves its orbital on the defect, the difference of the two curves is extended as a straight line. Levels have Kumagai and Oba's correction (Phys. Rev. B 89, 195205), and count from that method's own band edges. The ions beyond the cell are added, as a second vibration that a point charge displaces, to the relaxation energies, Huang–Rhys factors, light, barriers and cross-sections. Cross-sections follow Alkauskas, Yan and Van de Walle (Phys. Rev. B 90, 075202), on each method's anharmonic curves. All take HSE06's electron–phonon coupling with the bands within 26 meV of the edge, uncorrected for the cell's charge, and a point charge's Sommerfeld factor at HSE06's harmonic mean mass. That analysis is by our own code. There is no spin–orbit coupling, dispersion term, vibrational entropy or narrowing of the gap by vibrations.", "lab_check": {"result": "This kind missed most of the marks that were set before it was compared with measurements. Only its levels passed. The figures are HSE06's, mostly for Si, Ge and GaN, and no gate oxide or silicon nitride was checked.", "levels": "Passed in HSE06 and DD-r²SCAN, and missed in the other two. 55 of 57 were found, and missed by 0.13 eV on average (10% of the gap), and by up to 0.67. DD-r²SCAN's missed by 0.13, HISS's by 0.18 and r²SCAN's by 0.28. Differences within a host missed by 0.14 eV, which is 90% of their mean size, though those over 0.2 eV had the right sign in 93% of pairs. The only three in oxides (Ga₂O₃ and ZnO) were all about 0.4 eV too shallow (34 to 71% of their depth). HSE06's gaps of GaN and AlN are 8% too narrow, and the other hybrids' 5 to 16% too wide. Oxides' gaps may be further off.", "relaxation_energies": "Missed. 20 were too large by 0.17 eV on average (53% of the measured mean), as an offset and not a factor, and the other hybrids' were larger still. In GaN about 0.07 eV of that comes from how the measured ones are defined. Changes within a host were good to 28%, and those over 0.1 eV had the right sign in 96% of pairs. Ten phonon energies were 37% too low, largely as they leave out the ions beyond the cell.", "light": "Missed. All 16 energies were too low, by 0.45 eV on average (17%; DD-r²SCAN's missed by 12% and HISS's by 11%) and by up to 1.3 in ZnO, though changes over 0.2 eV within a host all had the right sign. Ten widths in GaN were within 11% on average, but their order was unreliable.", "cross_sections": "Missed badly. 30 of 44 got a value. The 16 that release under three times their relaxation energy were off by a median factor of 10, and by up to 10⁵. The other 14 were off by a median factor of about 6,000, and by up to 10¹⁰ or more, nearly all too low, as were all 7 at attractive centres.", "barriers": "Missed. The cross-sections' own had a value for only 11, which missed by 0.02 eV on average, or as much as their size. Of the 16 classical barriers on the curves, 8 were under 0.1 eV, and the rest were 0.12 to 2.3 eV. So a high barrier or a small cross-section here doesn't show that the real capture is slow."}, "known_error": "A random sample, of 69 levels of 25 defects, was repeated in HSE06 in a cell about twice as large, at one k-point. In gaps over 2 eV the levels moved by 0.3% of the gap on average, the relaxation energies by 1.5% of their mean and the barriers by 5% of theirs. In narrower gaps those were 1.3%, 7% and 27%, the last mostly in a few cases. Cross-sections typically moved under twofold, but at worst by over 10⁵ (in Ge). By the later, fuller set of those repeats, about one in nine distances between the minima, and one in seven Huang–Rhys factors, moved by 10% or more. Searching 26 crossings in all coordinates changed their barriers by about 20% of their mean, and lowered 5 by over 0.1 eV. In a small cell, VASP's HSE06 repeated 172 sums of the two relaxation energies to 0.3% of their mean in the wider gaps, and to 0.5% in the narrower. In one more it ended in another electronic state, and was 55% higher. A barrier that rests on an extended curve is rough. Searching 61 defects again, with three times the random moves, found a lower state at 7 of their 183 stable charges (4%).", "definitions": "Q is the mass-weighted distance along the straight line from the higher charge's minimum (x = 0) to the lower's (x = 1). A charge's relaxation energy is its energy at the other's structure above its own minimum. Its phonon energy is from the cell's curvature along Q about that minimum, and its Huang–Rhys factor counts the phonons in its relaxation. A barrier on the curves is the least classical energy at which the two states meet, with the carrier at its band's edge. Tunnelling or a crossing off the line can make a real activation energy far lower, and a repulsive centre's field adds to it. Marcus's is (released − λ)²/4λ, for the mean relaxation energy λ, where the two are within twofold. A capture is inverted if it releases more than the final charge's relaxation energy. Light's energies are vertical ones, between the level and that band's edge. They're given where they lie in the gap and both charges keep the carrier on the defect, and don't show that it glows. A width is at half height, for a Gaussian. It takes one vibration along the line for all those in the cell, and so is narrower than they would give wherever soft and stiff ones both take part. A cross-section is for direct capture by many phonons alone, into one final structure, and is the coefficient over √(3kT/m), with the density-of-states mass. It leaves out capture through excited or hydrogen-like states, other vibrations, Auger capture and light, so a real one can be far larger. The carrier is taken to be in its band, though many oxides trap holes by themselves. A host's atom between the sites, with an empty site beside it, has sometimes just swung aside by about 1 Å, with its bonds whole. A small v is a vacancy.", "notes_with_values_in_HSE06_unless_they_name_another_method": ["In this host HSE06 traps a hole with no defect, about 0.11 eV from its band's edge. So a defect binds one only by as much as its level is deeper than that.", "Some of these results are doubtful; see the notes after them."], "band_gap_eV": {"HSE06": 5.72, "DD-r²SCAN": 6.58, "HISS": 6.58, "r²SCAN": 4.59}, "level_above_valence_band_eV": {"HSE06": 0.94, "DD-r²SCAN": 1.38, "HISS": 1.38, "r²SCAN": 0.31}, "distance_between_the_minima_u½Å": {"HSE06": 2.47, "DD-r²SCAN": 2.55, "HISS": 2.56, "r²SCAN": 2.33}, "longest_move_of_an_atom_Å": {"HSE06": 0.2, "DD-r²SCAN": 0.22, "HISS": 0.22, "r²SCAN": 0.17}, "part_of_each_relaxation_energy_from_ions_beyond_the_cell_eV": 0.28, "states": [{"charge": 3, "net_spin_μB": 1, "structure_in_HSE06": "One S lies between the sites, with 2 O at 1.57 to 1.58 Å, 3 Hf at 2.54 to 3.30 Å and 1 Ca at 2.79 Å. One Ca lies on a 7-fold site of Hf, with 6 O at 2.11 to 2.35 Å and 1 S at 2.79 Å. A 3-fold site of O is empty, 3.27 Å from the S and 2.11 Å from the Ca. Those two atoms are 2.79 Å apart.", "relaxation_is_a_rough_one_from_an_extended_curve_in": "r²SCAN", "relaxation_energy_eV": {"HSE06": 1.06, "DD-r²SCAN": 1.13, "HISS": 1.19, "r²SCAN": 0.91}, "phonon_energy_meV": {"HSE06": 34, "DD-r²SCAN": 34, "HISS": 35, "r²SCAN": 32}, "Huang_Rhys_factor": {"HSE06": 27.0, "DD-r²SCAN": 28.0, "HISS": 30.0, "r²SCAN": 23.0}}, {"charge": 2, "net_spin_μB": 0, "structure_in_HSE06": "One S lies between the sites, with 2 O at 1.62 to 1.63 Å, 4 Hf at 2.46 to 3.25 Å and 1 Ca at 2.81 Å. One Ca lies on a 7-fold site of Hf, with 6 O at 2.12 to 2.32 Å and 1 S at 2.81 Å. A 3-fold site of O is empty, 3.24 Å from the S and 2.14 Å from the Ca. Those two atoms are 2.81 Å apart.", "relaxation_energy_eV": {"HSE06": 1.34, "DD-r²SCAN": 1.44, "HISS": 1.49, "r²SCAN": 1.17}, "phonon_energy_meV": {"HSE06": 38, "DD-r²SCAN": 39, "HISS": 39, "r²SCAN": 37}, "Huang_Rhys_factor": {"HSE06": 31.0, "DD-r²SCAN": 33.0, "HISS": 34.0, "r²SCAN": 27.0}}], "electron_capture": {"reaction": "Ca_Hf–S_O(+3) + e⁻ → Ca_Hf–S_O(+2)", "centre": "attractive", "energy_released_eV": {"HSE06": 4.78, "DD-r²SCAN": 5.2, "HISS": 5.2, "r²SCAN": 4.27}, "barrier_rests_on_an_extended_curve_in": "DD-r²SCAN and HISS", "Marcus's_barrier_eV": {"HSE06": "over 2.5", "DD-r²SCAN": "over 2.5", "HISS": "over 2.5", "r²SCAN": "over 2.5"}, "emitted_light_eV": {"HSE06": 3.44, "DD-r²SCAN": 3.76, "HISS": 3.71, "r²SCAN": 3.1}, "its_width_at_0_K_eV": {"HSE06": 0.61, "DD-r²SCAN": 0.64, "HISS": 0.65, "r²SCAN": 0.58}, "absorbed_light_that_frees_the_carrier_eV": {"DD-r²SCAN": 6.32, "HISS": 6.39}, "doubts_on_the_cross_section": "In HSE06 the capture releases over three times its relaxation energy, where one vibration gives far too little, and other routes usually take over. An attractive centre often captures much faster through its hydrogen-like states.", "direct_multiphonon_cross_section_at_300_K_cm²": {"HSE06": "under 1e-24", "DD-r²SCAN": "under 1e-24", "HISS": "under 1e-24", "r²SCAN": "under 1e-24"}, "in_HSE06": {"coupling_eV_per_u½Å": 0.013, "coupling_taken_at": "Ca_Hf–S_O(+2)", "Sommerfeld_factor_at_300_K": 31.0}}, "hole_capture": {"reaction": "Ca_Hf–S_O(+2) + h⁺ → Ca_Hf–S_O(+3)", "centre": "repulsive", "energy_released_eV": {"HSE06": 0.94, "DD-r²SCAN": 1.38, "HISS": 1.38, "r²SCAN": 0.31}, "barrier_on_the_curves_eV": {"HSE06": 0.0, "DD-r²SCAN": 0.02, "HISS": 0.01}, "Marcus's_barrier_eV": {"HSE06": 0.01, "DD-r²SCAN": 0.0, "HISS": 0.0, "r²SCAN": 0.13}, "emitted_light_eV": {"DD-r²SCAN": 0.26, "HISS": 0.18}, "absorbed_light_that_frees_the_carrier_eV": {"HSE06": 2.28, "DD-r²SCAN": 2.82, "HISS": 2.87, "r²SCAN": 1.49}, "doubts_on_the_cross_section": "The coupling along the line is very weak, as it is where symmetry forbids it, so other vibrations, or a band just past the edge, may carry the capture. A point charge overstates the repulsion of so heavy or weakly screened a carrier.", "direct_multiphonon_cross_section_at_300_K_cm²": {"HSE06": 4.5e-24, "DD-r²SCAN": 3.7e-24, "HISS": 4.6e-24, "r²SCAN": "under 1e-24"}, "its_range_among_the_hybrids_in_decades": 0.1, "in_HSE06": {"coupling_eV_per_u½Å": 0.0002, "coupling_taken_at": "Ca_Hf–S_O(+3)", "Sommerfeld_factor_at_300_K": 6.9e-06, "coefficient_at_300_K_cm³_per_s": 3e-17, "cross_section_cm²": {"150 K": "under 1e-24", "450 K": 2.1e-23}, "its_activation_energy_near_300_K_eV": 0.11}}, "agreement_between_methods": {"the_level_lies": {"in the gap's lower half": "HSE06, DD-r²SCAN, HISS and r²SCAN"}, "the_lower_barrier_on_the_curves_is": {"the hole's": "HSE06, DD-r²SCAN, HISS and r²SCAN"}, "the_electron's_capture_is": {"inverted": "HSE06, DD-r²SCAN, HISS and r²SCAN"}, "the_hole's_capture_is": {"not inverted": "HSE06 and r²SCAN", "inverted": "DD-r²SCAN and HISS"}, "range_of_λ_among_the_hybrids_as_percent_of_its_mean": 11}, "atoms_in_HSE06": {"orbital_that_takes_the_carrier": "By Löwdin's projections at x = 0.5 and one k-point, which can make like atoms differ, it has 41% on S1 (mostly p), 13% on O4 (mostly p), 9% on O1 (mostly p) and 8% on O2 (mostly p), and 2% on the half of the atoms that is furthest from the defect.", "bonds_and_near_distances_that_change_most_Å_from_+3_to_+2": ["S1–O4 2.14 → 2.34", "Hf3–S1 2.616 → 2.463", "Hf4–O4 2.157 → 2.060", "Hf5–O1 2.406 → 2.328", "Hf2–S1 3.302 → 3.226", "O11–Hf6 2.181 → 2.109", "S1–O1 1.568 → 1.633"], "columns": "atom | place at x = 0, in Å from the defect's middle | move to x = 1, in Å | moments at x = 0 and 1, in μB | Bader charges likewise", "nearest_atoms": ["Ca1 | -1.05 0.47 -0.45 | -0.02 -0.04 0.01 | 0.01 0.00 | 1.59 1.59", "O1 | 0.42 -1.25 -0.91 | -0.04 0.01 -0.05 | 0.10 0.00 | -1.35 -1.33", "O2 | 0.13 -0.44 1.34 | -0.01 0.06 0.02 | 0.10 0.00 | -1.35 -1.35", "O3 | -1.69 1.87 -1.89 | 0.01 -0.01 0.01 | 0.00 0.00 | -1.39 -1.40", "O4 | 0.84 -3.75 -0.09 | 0.04 -0.18 -0.07 | 0.16 0.00 | -1.24 -1.32", "O5 | -2.08 1.91 0.87 | 0.00 0.00 0.00 | 0.00 0.00 | -1.40 -1.40", "O6 | 2.90 1.82 0.72 | 0.01 0.04 0.01 | 0.00 0.00 | -1.41 -1.42", "O7 | -2.00 -0.85 -2.05 | -0.04 0.00 -0.01 | 0.01 0.00 | -1.40 -1.40", "Hf1 | 2.13 3.04 -0.90 | 0.00 0.01 0.00 | 0.00 0.00 | 2.74 2.73", "O8 | 0.36 -2.97 2.52 | -0.03 -0.05 0.04 | 0.04 0.00 | -1.31 -1.33", "O9 | -2.50 -0.93 0.76 | -0.03 -0.01 -0.01 | 0.01 0.00 | -1.40 -1.41", "Hf2 | 1.79 0.71 1.99 | 0.00 0.00 -0.01 | 0.01 0.00 | 2.72 2.72", "O10 | 1.14 1.98 -2.41 | 0.01 0.02 -0.02 | 0.00 0.00 | -1.39 -1.39", "Hf3 | 2.32 -2.41 -0.88 | -0.09 0.03 0.05 | 0.03 0.00 | 2.72 2.70", "O11 | 2.69 -0.86 0.61 | 0.06 0.08 -0.01 | 0.05 0.00 | -1.39 -1.40", "Hf4 | -0.94 -4.94 -0.35 | 0.04 0.00 -0.01 | 0.01 0.00 | 2.78 2.78", "Hf5 | -0.49 -1.96 -3.02 | 0.00 0.02 0.02 | 0.01 0.00 | 2.78 2.78", "Hf6 | 4.27 0.27 -0.39 | 0.01 0.00 -0.01 | 0.01 0.00 | 2.77 2.76"]}, "curves_in_HSE06": {"columns": "x | Q in u½Å | the cell's energy in eV above its own minimum, of Ca_Hf–S_O(+3) | of Ca_Hf–S_O(+2). Brackets mark a point that the curve leaves out, as one charge's electrons are changing their state there or before it, and a dash one that wasn't obtained.", "points": ["-1.77 | -4.38 | 2.579 | (6.824)", "-1.30 | -3.20 | 1.396 | 5.096", "-0.85 | -2.10 | 0.601 | 3.470", "-0.42 | -1.03 | 0.143 | 2.086", "0.00 | 0.00 | 0.000 | 1.056", "0.25 | 0.62 | 0.051 | 0.597", "0.50 | 1.23 | 0.201 | 0.267", "0.75 | 1.85 | 0.447 | 0.067", "1.00 | 2.47 | 0.781 | 0.000", "1.36 | 3.36 | (1.385) | 0.140", "1.75 | 4.31 | (1.902) | 0.599", "2.15 | 5.29 | – | 1.397", "2.57 | 6.33 | – | 2.595"]}, "host_crystal": {"primitive_cell_Å": ["5.1136 0.0000 -0.0068", "0.0000 5.1816 0.0000", "-0.8647 0.0000 5.2237"], "supercell_matrix": [[-1, 2, -1], [1, 2, 1], [2, -1, -1]], "nearest_image_Å": 12.4, "means_over_directions_in_r²SCAN": {"optical_permittivity": 4.55, "static_permittivity": 17.6, "mean_longitudinal_optical_phonon_meV": 83}, "masses_of_one_band_and_valley_in_HSE06": {"electron": {"density_of_states": 1.6, "harmonic_mean": 1.3}, "hole": {"density_of_states": 3.1, "harmonic_mean": 2.7}}}, "notes_on_the_results": {"notes_with_values_in_HSE06_unless_they_name_another_method": ["In Ca_Hf–S_O(+3), S has left its site.", "Ca_Hf–S_O(+3) is never the lowest charge (a negative U), by at least 0.48 eV: +4 and +2 are equal at 1.42 eV from the valence band's edge.", "In Ca_Hf–S_O(+2), S has left its site."]}, "run_times": ["HSE06 relaxation and search for lower electronic states in our DFT code, 3 runs (144 atoms): 31 to 40 s each on one H100.", "HSE06 in our DFT code: both charges' relaxations, the points of both curves, and the searches for lower electronic states (144 atoms): 272 s on one H100.", "HSE06 relaxation of the perfect supercell, and band edges in the primitive cell, in our DFT code (144 atoms): 19 s on one H200.", "HSE06 electron–phonon couplings with the band edges in our DFT code (144 atoms): 160 s on one H100.", "DD-r²SCAN in our DFT code: both charges' relaxations, the points of both curves, and the searches for lower electronic states (144 atoms): 287 s on one H100.", "DD-r²SCAN relaxation of the perfect supercell, and band edges in the primitive cell, in our DFT code (144 atoms): 17 s on one H200.", "HISS in our DFT code: both charges' relaxations, the points of both curves, and the searches for lower electronic states (144 atoms): 298 s on one H100.", "HISS relaxation of the perfect supercell, and band edges in the primitive cell, in our DFT code (144 atoms): 49 s on one H200.", "r²SCAN in our DFT code: both charges' relaxations, the points of both curves, and the searches for lower electronic states (144 atoms): 1,152 s on 32 vCPUs (Intel Xeon 6975P-C).", "r²SCAN relaxation of the perfect supercell, and band edges in the primitive cell, in our DFT code (144 atoms): 20 s on 32 vCPUs (AMD EPYC)."]}